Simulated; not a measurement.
{"formula": "NaNbF5", "space_group": "C2/c", "property": "magnetic ground state among collinear orders", "method": {"name": "r²SCAN", "program": "dft", "known_error": "On insulators without a U in our tests, it told rightly whether a magnet has a net moment or is an antiferromagnet in 124 of 135, missed measured ordered moments by 0.4 μB on average, and gave an order to 9 of 22 that really have none. Its competing phases and elements may have used any of our builds. Put on one zero, their energies agreed within 0.13 meV per atom in nine of ten, but about one magnetic run in fifty ended in another state."}, "notes": ["The moments are spins alone, and a site's is that within a sphere whose radius is about 0.4 of its atom's shortest bond. That holds only a third to three quarters of a 4d or 5d ion's spin.", "A label such as F2 counts that element's sites, in the structure's order."], "caution": "Some of these results are doubtful; see the notes after them.", "structure": {"cell": {"a": 9.09, "b": 6.68, "c": 7.917, "beta": 114.48}, "sites": [["Na", "4e", 0, 0.4741, 0.25], ["Nb", "4a", 0, 0, 0], ["F", "4e", 0, 0.0877, 0.25], ["F", "8f", 0.0212, 0.2914, 0.9696], ["F", "8f", 0.2286, 0.0396, 0.6236]], "relaxed_in": "r²SCAN", "starting_structure": "a calculated one from the Alexandria database"}, "values": {"magnetic_order": "ferromagnetic", "kind_of_order_is_decided_in_this_method": false, "net_moment_μB_per_formula_unit": 1.0, "magnetisation_T": 0.11, "site_moments_μB": {"Nb": 0.46, "F2": 0.03}, "list_of_orders": [{"order": "parallel spins", "energy_meV_per_magnetic_atom": 0}, {"order": "spins opposed in none of the Nb–Nb pairs at 3.96 Å and all at 5.64 Å", "energy_meV_per_magnetic_atom": 0.0}, {"order": "spins opposed in none of the Nb–Nb pairs at 3.96 Å and half at 5.64 Å", "energy_meV_per_magnetic_atom": 0.0}, {"order": "spins opposed in half of the Nb–Nb pairs at 3.96 Å and none at 5.64 Å", "energy_meV_per_magnetic_atom": 4.5}, {"order": "spins opposed in all of the Nb–Nb pairs at 3.96 Å and all at 5.64 Å", "energy_meV_per_magnetic_atom": 9.3}]}, "ground_state": {"method": "r²SCAN", "program": "dft", "energy_above_hull_meV_per_atom": 54}, "notes_on_the_results": {"notes": ["By their coarse meshes of k-points, the list's energies can be several meV off.", "The crystal's relaxation moved far from the starting structure.", "The magnetic order is undecided, since the lowest states are too close to rank with confidence. One of them has opposed spins and no net moment, and the values are for another. The pairs that F bridges at over 140° are Nb–F–Nb at 3.96 Å (147°).", "This is the lowest state found from nine collinear starts. The list's distances and energies, per Nb, are from rougher runs with fewer k-points, on the structure relaxed from parallel spins. With the full k-points, and relaxed only where that promised a gain, the best other state lies within 0.1 meV per Nb of it. The list leaves out further states, from +4.5 up.", "Without a U, the gap in r²SCAN of a compound with moments on an open d shell can be several times too narrow."]}}